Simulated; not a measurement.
{"formula": "Sr2ZnBiN", "space_group": "P4/mmm", "property": "electric field gradients and quadrupole couplings", "method": {"name": "r²SCAN", "program": "dft", "known_error": "In our tests on 74 crystals, 83 quadrupole couplings of various elements lay typically 10% from the measured ones, and within 25% four times in five, though small ones can be far off."}, "notes": ["The gradients are for atoms at rest. Vzz is the tensor's principal value of largest size. A coupling is the size of eQVzz/h, for the isotope's tabulated quadrupole moment Q (Stone, IAEA, INDC(NDS)-0833, 2021, and for Bi arXiv:2503.19488). The gradients are calculated with harder PAW data than usual, which can change the gradients at elements other than Bi by about a tenth.", "Spin–orbit coupling is left out, which can move the gradients at and beside Bi. In our tests it moved some heavy elements' by next to nothing, and Bi's in Bi₂Se₃ by over half."], "caution": "Some of these results are doubtful; see the notes after them.", "structure": {"cell": {"a": 5.501, "c": 3.998}, "sites": [["Sr", "2e", 0, 0.5, 0.5], ["Zn", "1a", 0, 0, 0], ["Bi", "1c", 0.5, 0.5, 0], ["N", "1b", 0, 0, 0.5]], "relaxed_in": "r²SCAN", "starting_structure": "a calculated one from the Alexandria database"}, "values": {"sites": {"Sr": {"Vzz_1e21_V_per_m2": -8.12, "asymmetry": 0.59, "isotope": "87Sr", "quadrupole_coupling_size_MHz": 59.9, "highest_NQR_line_MHz": 9.69}, "Zn": {"Vzz_1e21_V_per_m2": -14.4, "asymmetry": 0.0, "isotope": "67Zn", "quadrupole_coupling_size_MHz": 42.4, "highest_NQR_line_MHz": 12.7}, "Bi": {"Vzz_1e21_V_per_m2": 8.52, "asymmetry": 0.0, "Vzz_axis": "along c", "isotope": "209Bi", "quadrupole_coupling_size_MHz": 86.9, "highest_NQR_line_MHz": 14.5}, "N": {"Vzz_1e21_V_per_m2": 7.36, "asymmetry": 0.0, "isotope": "14N", "quadrupole_coupling_size_MHz": 3.64, "highest_NQR_line_MHz": 2.73}}}, "ground_state": {"method": "r²SCAN", "program": "dft", "energy_above_hull_meV_per_atom": 120, "magnetic_order": "none"}, "notes_on_the_results": {"notes": ["At Bi, a coarser mesh of k-points changes the gradient by 6%.", "By Löwdin's projections, Bi's p orbital along the axis of Vzz holds 1.21 electrons, and the two across it 1.32 each on average. These counts move charge from anions to cations, so they compare only between sites with like neighbours, and to about 0.03 electron. In our tests an imbalance of under 0.2 electron followed the gradient poorly.", "At Sr, Zn and N, a coarser mesh of k-points may change the gradient by up to a quarter, or by 0.04 × 10²¹ V/m² where it is small.", "The remaining notes are on the crystal's structure and ground state.", "The crystal lies 120 meV per atom above another structure of this formula, one built by analogy with a form of Sr₂ZnAsN, in space group P2_1/m.", "Spin–orbit coupling takes the ground state's density of states at the Fermi level from 0.16 to 0.11 per eV per atom."]}, "run_times": {"this_property": ["r²SCAN single point with electric field gradients, 2 runs (5 atoms, 800 eV cutoff): 53 s (1,408 k-points) and 83 s (3,328 k-points) on 4 vCPUs (Intel Xeon).", "r²SCAN single point (5 atoms, 784 k-points): 18 s on 4 vCPUs (Intel Xeon).", "Together these used 10 vCPU-minutes."]}}